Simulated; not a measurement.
{"formula": "LaGa2Sn2", "space_group": "Cmcm", "property": "relaxed structure and formation energy", "method": {"name": "r²SCAN", "program": "dft", "known_error": "On alloys and other crystals with few anions or none in our tests, it missed measured formation enthalpies by 0.05 eV per atom and volumes by 1.5% on average. Its competing phases and elements may have used any of our builds. Put on one zero, their energies agreed within 0.13 meV per atom in nine of ten, but about one magnetic run in fifty ended in another state."}, "notes": ["A learned potential took the relaxation's first steps, and DFT finished it. No distortion of lower symmetry was looked for, except any that an order of spins or orbitals brings, so the crystal may be unstable against one.", "The values with spin–orbit coupling rest on a further run, with no atom moved. All the others leave it out.", "The hull is built from a list of measured and predicted phases of these elements, in the same method. Most of those were relaxed by a learned potential and then loosely by DFT, which in a few left the potential's cell as it was.", "The states at the Fermi level are averaged over about 0.1 eV.", "A label such as Ga1 counts that element's sites, in the structure's order.", "The formation energy is relative to double hcp La, α-Ga and grey Sn.", "Our list of phases has no other structure of this formula, so none was compared.", "r²SCAN puts grey tin, the reference for Sn, about 0.1 eV per atom too far below white tin, the metal (against the real difference in Mehl et al., arXiv:2010.07168). So a metal's formation energy can be about 0.1 eV too high for each Sn atom, as our fit to measured intermetallics also finds, with a wide scatter. That changes its energy above the hull only where elemental Sn is a competing phase."], "structure": {"cell": {"a": 4.713, "b": 21.826, "c": 4.721}, "sites": [["La", "4c", 0, 0.1347, 0.25], ["Ga", "4c", 0, 0.5347, 0.25], ["Ga", "4c", 0, 0.9731, 0.25], ["Sn", "4c", 0, 0.3832, 0.25], ["Sn", "4c", 0, 0.7509, 0.25]], "relaxed_in": "r²SCAN", "before_relaxation": {"source": "a calculated one from the Alexandria database", "space_group": "Cmcm", "cell": {"a": 4.767, "b": 21.685, "c": 4.738}, "sites": [["La", "4c", 0, 0.1351, 0.25], ["Ga", "4c", 0, 0.5351, 0.25], ["Ga", "4c", 0, 0.971, 0.25], ["Sn", "4c", 0, 0.3775, 0.25], ["Sn", "4c", 0, 0.7508, 0.25]]}}, "values": {"formation_energy_eV_per_atom": -0.397, "energy_above_hull_meV_per_atom": 119, "cohesive_energy_eV_per_atom": 3.62, "band_gap_eV": 0.0, "states_at_fermi_level_per_eV_per_atom": 0.44, "unenhanced_sommerfeld_coefficient_mJ_per_K2_per_mol_of_atoms": 1.04, "density_g_per_cm3": 7.05, "volume_Å3_per_atom": 24.28, "magnetic_order": "none", "formation_energy_with_spin_orbit_eV_per_atom": -0.397, "band_gap_with_spin_orbit_eV": 0.0, "states_at_fermi_level_with_spin_orbit_per_eV_per_atom": 0.44, "dimensions_of_bonding": 3, "is_polar": false, "nearest_neighbours_Å": {"Ga–Ga": 2.64, "Ga–Sn": 2.96, "La–Ga": 3.21, "Sn–Sn": 3.34}, "neighbours": {"La": "5 Ga (2 at 3.21, 2 at 3.33 and 1 at 3.53 Å) and 8 Sn (4 at 3.36, 2 at 3.44 and 2 at 3.46 Å)", "Ga1": "4 Ga (2 at 2.71 and 2 at 2.80 Å), 3 Sn (2 at 2.96 and 1 at 3.31 Å) and 2 La at 3.21 Å", "Ga2": "4 Ga (2 at 2.64 and 2 at 2.71 Å), 2 Sn at 3.07 Å and 3 La (2 at 3.33 and 1 at 3.53 Å) [4 more Ga at 3.34 Å]", "Sn1": "5 Ga (2 at 2.96, 2 at 3.07 and 1 at 3.31 Å) and 4 La at 3.36 Å", "Sn2": "4 Sn at 3.34 Å and 4 La (2 at 3.44 and 2 at 3.46 Å)"}, "lowest_mixture_of_other_formulas": [{"formula": "LaGa3", "space_group": "C2/m", "share_of_atoms": 0.4, "formation_energy_eV_per_atom": -0.682, "structure_is_by_analogy": true}, {"formula": "LaGaSn", "space_group": "P3m1", "share_of_atoms": 0.3, "formation_energy_eV_per_atom": -0.811, "structure_is_from": "Alexandria"}, {"formula": "Sn", "share_of_atoms": 0.3}], "energy_above_that_mixture_meV_per_atom": 119}, "notes_on_the_results": {"notes": ["No lower state came from starting with parallel or opposed spins."]}, "run_times": {"relaxation_and_ground_state": ["The learned potential PET-MAD, first guess at the structure, which DFT may not use (10 atoms): 18 s on 4 vCPUs (AMD EPYC).", "r²SCAN single point, 7 runs (10 atoms): from 10 s (160 k-points, light settings) to 31 s (160 k-points, spin-polarised, light settings) on 4 vCPUs (AMD EPYC), summing to 2.4 min.", "r²SCAN single point, 4 runs (20 atoms, spin-polarised, light settings): from 12 s (80 k-points) to 24 s (120 k-points) on 16 vCPUs (AMD EPYC), summing to 67 s.", "r²SCAN relaxation, 2 runs (10 atoms): 16 s (160 k-points, 8 steps) and 23 s (432 k-points, 6 steps) on 16 vCPUs (AMD EPYC).", "r²SCAN single point with band energies (10 atoms, 243 k-points, bands at 152 k-points): 11 s on 16 vCPUs (AMD EPYC).", "r²SCAN single point with density of states (10 atoms, 72 k-points, 576-point k-mesh for the density of states): 10 s on 16 vCPUs (AMD EPYC).", "r²SCAN+SOC single point with density of states (10 atoms, 72 k-points, 576-point k-mesh for the density of states): 27 s on 16 vCPUs (AMD EPYC).", "Together these used 52 vCPU-minutes."]}}